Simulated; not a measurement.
{"formula": "BaSbAsO6", "space_group": "P312", "property": "electronic permittivity and Born charges", "method": {"name": "HSE06 perturbation theory, with the ions held, on the structure from r²SCAN", "program": "dft", "known_error": "In our tests of HSE06 on 19 crystals without moments, the electronic permittivity was typically 2% from the measured one, and at worst 35% too low."}, "notes": ["The indices and the reflectance, at normal incidence, hold well below the gap and above the vibrations, and the polarisability is by Clausius and Mossotti's relation. A single permittivity is a mean over directions, and the single index and the reflectance follow from the mean electronic permittivity. The principal indices are listed lowest first, and the birefringence is their spread.", "Tensors have x along a and y in the plane of a and b, and a Born tensor is that of the atom at its site's listed position, with a row for each direction of the field.", "The structure's stability wasn't tested in HSE06.", "The values leave out spin–orbit coupling.", "The remaining notes are on the crystal's structure and ground state.", "The gap in r²SCAN is typically 20 to 30% too narrow, by our tests."], "values": {"electronic_permittivity": 3.17, "refractive_index": 1.78, "principal_refractive_indices": [1.698, 1.822, 1.822], "birefringence": 0.124, "reflectance_below_the_gap": 0.079, "electronic_polarisability_Å3_per_formula_unit": 13.3, "electronic_permittivity_tensor": [[3.32, 0, 0], [0, 3.32, 0], [0, 0, 2.88]], "born_charges_e": [{"site": "Ba", "mean": 2.84, "tensor": [[2.45, 0, 0], [0, 2.45, 0], [0, 0, 3.62]]}, {"site": "Sb", "mean": 4.29, "tensor": [[5.0, 0, 0], [0, 5.0, 0], [0, 0, 2.86]]}, {"site": "As", "mean": 4.32, "tensor": [[4.99, 0, 0], [0, 4.99, 0], [0, 0, 2.97]]}, {"site": "O", "mean": -1.91, "tensor": [[-1.65, -0.06, -0.41], [-0.08, -2.49, -0.14], [-0.45, -0.08, -1.58]]}]}, "structure": {"cell": {"a": 5.118, "c": 5.831}, "sites": [["Ba", "1a", 0, 0, 0], ["Sb", "1d", "1/3", "2/3", 0.5], ["As", "1f", "2/3", "1/3", 0.5], ["O", "6l", 0.3955, 0.0203, 0.3153]], "relaxed_in": "r²SCAN", "starting_structure": "a calculated one from the Alexandria database"}, "ground_state": {"method": "r²SCAN", "program": "dft", "energy_above_hull_meV_per_atom": 17, "magnetic_order": "none"}, "run_times": {"this_property": ["HSE06 single point (9 atoms, 3×3×3 k-mesh): 9 s on 16 vCPUs (AMD EPYC).", "HSE06 DFPT permittivity and Born charges with their ground state (9 atoms, 3×3×3 k-mesh, further k-points of its own for the field's response): 25 s on 16 vCPUs (AMD EPYC).", "Together these used 9.1 vCPU-minutes."]}}